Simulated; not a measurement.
{"formula": "HfO2", "space_group": "Pca2_1", "property": "second-order optical susceptibility", "method": {"name": "r²SCAN perturbation theory to third order, for the electrons at low frequency with the ions held", "program": "The DFT code, with our own scripts for the figures over directions", "known_error": "In our tests on 17 crystals with gaps over 1.5 eV in r²SCAN, a main entry was typically 15% from the one measured with infrared light and at worst 3 times it, in NaNO₂, and small entries were far rougher."}, "notes": ["The response has local fields but no excitons, and keeps r²SCAN's own gap, which is about 5.0 eV on its k-mesh, though a mesh can miss the band edges.", "d is half of χ⁽²⁾, in Voigt's notation with x, y and z along a, b and c. Symmetry, and Kleinman's at low frequency, gives the entries that aren't listed, and all change sign in the inverted crystal.", "A powder's d is Kurtz and Perry's root mean square over orientations, which ignores phase matching. The largest d is a size, without its sign.", "The values leave out spin–orbit coupling.", "The remaining notes are on the crystal's structure and ground state.", "The gap in r²SCAN is typically 20 to 30% too narrow, by our tests."], "values": {"powder_d_pm_per_V": 3.79, "largest_d_with_pump_and_harmonic_polarised_alike_pm_per_V": 6.8, "light_polarised_for_that_d": "along c", "d_pm_per_V": {"d33": 6.8, "d31": -4.29, "d32": -2.54}, "refractive_indices_for_light_polarised": {"along a": 2.149, "along b": 2.201, "along c": 2.154}, "miller_ratio_pm_per_V": 0.075}, "measured": ["Measured on HfO2 (phase not stated): refractive index 2.122 (at 589 nm).", "Measured on HfO2 (phase not stated): refractive index 1.95 (infrared).", "Measured on HfO2 (phase not stated): refractive index 2.08 (at 600 nm, 298 K)."], "structure": {"cell": {"a": 5.247, "b": 5.03, "c": 5.059}, "sites": [["Hf", "4a", 0.0325, 0.233, 0], ["O", "4a", 0.133, 0.43, 0.3604], ["O", "4a", 0.2321, 0.9612, 0.7499]], "relaxed_in": "r²SCAN", "starting_structure": "a calculated one from the Materials Project"}, "ground_state": {"method": "r²SCAN", "program": "dft", "energy_above_hull_meV_per_atom": 20, "magnetic_order": "none"}, "notes_on_the_results": {"notes": ["Miller's ratio is the powder's d over the cube of the mean linear susceptibility. The run bounds its own numerical error at 0.08 pm/V in an entry of d.", "The remaining notes are on the crystal's structure and ground state.", "The crystal lies 20 meV per atom above another structure of this formula, a measured one (COD 1528988) in space group P2_1/c."]}, "run_times": {"this_property": ["r²SCAN DFPT Raman tensors and χ⁽²⁾ with their ground state (12 atoms, 3×3×3 k-mesh, 6×6×6 k-mesh for the field's response in a reduced basis): 20 min on 16 vCPUs (Intel Xeon)."]}}